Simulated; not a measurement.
{"formula": "Ag2BiF5", "space_group": "Pnma", "property": "effective masses", "method": {"name": "r²SCAN without spin–orbit coupling or phonons, as the bare bands' conductivity masses, averaged over each edge's carriers at 300 K", "program": "The DFT code and BoltzTraP2 26.3.1"}, "notes": ["A carrier's mass is the harmonic mean over directions.", "The distance to the next band is the least at one k-point, among the states within 0.1 eV of the edge.", "Spin–orbit coupling on its heavy atoms can change the masses markedly.", "The remaining notes are on the crystal's structure and ground state.", "r²SCAN puts Cu's and Ag's filled d levels too high, so such a compound's gap is typically 1 to 2 eV too narrow, and can close.", "With spin–orbit coupling a gap in r²SCAN is usually too narrow, so it needn't be nearer the real one than the gap without."], "caution": "Some of these results are doubtful; see the notes after them.", "values": {"electron_mass_mₑ": 1.8, "electron_masses_by_direction_mₑ": {"along b": 0.87, "along a": 2.7, "along c": 6.2}, "electron_density_of_states_mass_mₑ": 2.6, "effective_density_of_conduction_states_at_300_K_per_cm3": 1.1e+20, "conduction_bottom_at": "Γ", "distance_to_the_next_conduction_band_eV": 0.0, "hole_mass_mₑ": 6.3, "hole_masses_by_direction_mₑ": {"along b": 2.7, "along a": 13, "along c": 33}, "hole_density_of_states_mass_mₑ": 8.7, "effective_density_of_valence_states_at_300_K_per_cm3": 6.4e+20, "valence_top_at": "Γ", "distance_to_the_next_valence_band_eV": 0.0}, "structure": {"cell": {"a": 9.92, "b": 7.361, "c": 6.255}, "sites": [["Ag", "8d", 0.1665, 0.0066, 0.0442], ["Bi", "4c", 0.0071, 0.25, 0.5778], ["F", "4c", 0.0036, 0.25, 0.9484], ["F", "4c", 0.1804, 0.25, 0.3489], ["F", "4c", 0.2797, 0.25, 0.8148], ["F", "8d", 0.0885, 0.5421, 0.6572]], "relaxed_in": "r²SCAN", "starting_structure": "a calculated one from the Alexandria database"}, "ground_state": {"method": "r²SCAN", "program": "dft", "energy_above_hull_meV_per_atom": 21, "magnetic_order": "none"}, "notes_on_the_results": {"notes": ["The remaining notes are on the crystal's structure and ground state.", "The ground state's band edges weren't searched for again with spin–orbit coupling, so its gap with that may be too wide."], "on_the_method": {"known_error": "We have no test on bands as narrow as its holes', whose masses depend strongly on the functional, and whose real carriers often hop as small polarons."}}, "run_times": {"this_property": ["r²SCAN single point with band energies, 6 runs (32 atoms, 24 k-points): from 10 s (bands at 16 k-points) to 94 s (bands at 320 k-points) on 16 vCPUs, summing to 5.2 min.", "BoltzTraP2, band interpolation and Boltzmann transport (32 atoms, 18 bands, 441 irreducible k-points): 13 s on 4 vCPUs (Intel Xeon).", "Together these used 84 vCPU-minutes."]}}